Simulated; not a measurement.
{"formula": "Ca2FeN2", "space_group": "C2/m", "property": "orbital make-up of the electronic states", "method": {"name": "r²SCAN, with Löwdin's projections of the states", "program": "our DFT code", "known_error": "In our tests on 61 crystals, our DFT code and VASP agreed within 0.05 eV on a centre and 1 point on a share nine times in ten, but another choice of orbitals often changes a share by 10 to 60% of itself, and typically moves a centre by 0.1 eV, or by 0.3 for an early metal's d and 0.7 for a metal's p."}, "notes": ["Our DFT code projects the states on free atoms' orbitals, made orthogonal by Löwdin's method, and our own script averages over energy, so counts and shares are approximate.", "A shell's centre is the mean energy of the middle 80% of its filled states, over all its element's atoms, and its marks are the means around their 10% and 90% points. Its count includes its share of the bonds, so a formally empty shell has one too.", "What a shell has below the lowest energy that is counted, as in the 2s bands of N, O and F, is left out, so its count can be short.", "Energies are from the valence-band top, and states are counted down to −12 eV. A shell may have gaps between its marks, so its centre is a mean and needn't be a level. Weight in a distant band can pull a mark far out, and the centre too.", "The shares of the highest filled and the lowest empty state are means over any states that are degenerate with them. Those within 0.3 eV can differ, since a flatter band nearby can outweigh that state.", "The rest of the states lies in shells that aren't named, such as most elements' outer s, or in no orbital, as between the atoms. Most metals' empty p shells aren't projected on, so their neighbours' counts and shares take in part of that weight.", "The empty d shell of Ca is projected on for the shares, and not for the counts.", "The d shell of Ca is wide enough to take in part of the neighbours' states, so its weight in the filled states can be too high.", "The remaining notes are on the crystal's structure and ground state.", "r²SCAN can choose the wrong magnetic order, or give one to a crystal that really has none."], "caution": "The crystal's structure or ground state is in some doubt; see the notes after the results.", "values": {"filled_shells": {"Fe 3d": {"electrons_per_atom": 6.4, "centre_eV": -3.06, "lower_mark_eV": -5.0, "upper_mark_eV": -0.9}, "N 2p": {"electrons_per_atom": 4.6, "centre_eV": -3.0, "lower_mark_eV": -4.9, "upper_mark_eV": -1.2}}, "shares_within_0.3_eV_of_the_valence_band_top_percent": {"N 2p": 45, "Fe 3d": 34, "Ca 3d": 14, "the rest": 7}, "shares_within_0.3_eV_of_the_conduction_band_bottom_percent": {"Ca 3d": 46, "N 2p": 12, "Fe 3d": 5, "the rest": 37}, "shares_of_the_highest_filled_state_percent": {"N 2p": 47, "Fe 3d": 39, "Ca 3d": 6, "the rest": 9}, "shares_of_the_lowest_empty_state_percent": {"Ca 3d": 48, "N 2p": 12, "Fe 3d": 2, "the rest": 37}}, "structure": {"cell": {"a": 10.836, "b": 4.957, "c": 6.777, "beta": 121.01}, "sites": [["Ca", "4i", 0.0392, 0, 0.2652], ["Ca", "4i", 0.3222, 0, 0.9069], ["Fe", "4i", 0.3706, 0, 0.376], ["N", "4i", 0.1876, 0, 0.1117], ["N", "4i", 0.4797, 0, 0.6981]], "relaxed_in": "r²SCAN", "starting_structure": "a calculated one from the Materials Project"}, "ground_state": {"method": "r²SCAN", "program": "our DFT code", "energy_above_hull_meV_per_atom": 0, "magnetic_order": "antiferromagnetic"}, "notes_on_the_results": {"notes": ["The remaining notes are on the crystal's structure and ground state.", "Without a U, the gap in r²SCAN of a compound with moments on an open d shell can be several times too narrow."]}, "run_times": {"this_property": ["Our DFT code, r²SCAN single point with density of states, 2 runs (20 atoms, 7×7×7 k-mesh, 13×13×13 k-mesh for the density of states, spin-polarised): 3.1 to 3.2 min each on 16 vCPUs (AMD EPYC).", "Of these, the runs added for the analysis of the shells used 50 vCPU-minutes.", "Of these, the runs added for the analysis of the band edges used 51 vCPU-minutes."]}}